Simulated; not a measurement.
{"formula": "CuPS3", "space_group": "P4_2/mnm", "property": "band gap under pressure", "method": {"name": "r²SCAN, from cells of slightly less and more volume with the shape and atoms relaxed, at 0 K", "program": "dft", "known_error": "In our tests of r²SCAN on nine mostly stiff crystals without moments, the gap's dE/d ln V was on average 1.0 eV from the measured one and its dE/dP 7 meV per GPa, though a soft crystal's error per GPa can be many times that."}, "notes": ["The remaining notes are on the crystal's structure and ground state.", "r²SCAN puts Cu's and Ag's filled d levels too high, so such a compound's gap is typically 0.6 to 1.1 eV too narrow, and can close."], "caution": "Some of these results are doubtful; see the notes after them.", "values": {"gap_slope_with_pressure_meV_per_GPa": -26.7, "gap_slope_with_log_volume_eV": 0.72, "least_direct_gap_slope_with_log_volume_eV": 0.72, "hydrostatic_bulk_modulus_GPa": 27.1}, "structure": {"cell": {"a": 5.318, "c": 14.904}, "sites": [["Cu", "4d", 0, 0.5, 0.25], ["P", "4e", 0, 0, 0.0957], ["S", "4f", 0.209, 0.209, 0], ["S", "8j", 0.2671, 0.2671, 0.3365]], "relaxed_in": "r²SCAN", "starting_structure": "a calculated one from the Materials Project"}, "ground_state": {"method": "r²SCAN", "program": "dft", "energy_above_hull_meV_per_atom": 0, "band_gap_eV": 1.41, "magnetic_order": "none"}, "notes_on_the_results": {"notes": ["With 2% less and more volume (steps of 0.02 in ln V), and the shape and atoms relaxed, the pressure changes by +0.57 and −0.52 GPa, which is a bulk modulus of 27.1 GPa. Each 1% of volume changes a by 0.53% and c by −0.05%.", "The r²SCAN gap changes by −16 meV when squeezed and by +13 meV when stretched, so dE/d ln V is 0.72 eV and dE/dP is −26.7 meV per GPa.", "The least direct gap changes by −15 meV when squeezed and by +14 meV when stretched, so its dE/d ln V is 0.72 eV and its dE/dP is −26.7 meV per GPa.", "A slope of under 1 eV in the volume is within the method's error, so even its sign is unsure."]}, "run_times": {"this_property": ["r²SCAN relaxation in a fixed cell, 5 runs (20 atoms, 100 k-points): from 14 s (3 steps) to 58 s (5 steps) on 16 vCPUs, summing to 2.1 min.", "r²SCAN single point with band energies, 3 runs (20 atoms, 32 k-points, bands at 31 k-points): 5 to 16 s each on 16 vCPUs (AMD EPYC), summing to 29 s.", "Together these used 42 vCPU-minutes."]}}